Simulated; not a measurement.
{"formula": "RbNaZrS3", "space_group": "C2/c", "property": "spin–orbit splittings at the band edges", "method": {"name": "r²SCAN with spin–orbit coupling", "program": "dft", "known_error": "In our tests on 11 semiconductors with no atom heavier than tellurium, r²SCAN's split-off energies were typically 5% under the measured ones (in Carrier and Wei, arXiv:cond-mat/0403409), while its gaps are usually too narrow, and its spin splittings have had only one test against measurement (Sakano et al., arXiv:1205.3005)."}, "notes": ["The bands, and so the gap, were made self-consistent with spin–orbit coupling, with no atom moved.", "The crystal has an inversion, which with time reversal keeps every level twofold, so no band's spins are split.", "Coordinates of k are in the reciprocal axes of the conventional cell.", "The remaining notes are on the crystal's structure and ground state.", "The gap in r²SCAN+rVV10 is typically 20 to 30% too narrow, by our tests."], "structure": {"cell": {"a": 7.032, "b": 13.678, "c": 6.835, "beta": 101.37}, "sites": [["Rb", "4e", 0, 0.2437, 0.25], ["Na", "4e", 0, 0.9249, 0.25], ["Zr", "4e", 0, 0.5544, 0.25], ["S", "4e", 0, 0.727, 0.25], ["S", "8f", 0.2329, 0.4599, 0.5011]], "relaxed_in": "r²SCAN+rVV10", "starting_structure": "a calculated one, made by putting other elements into a structure from the Materials Project or the Crystallography Open Database and relaxing it with the learned potential PET-OMat"}, "values": {"r²SCAN_gap_without_the_coupling_eV": 2.32, "r²SCAN_gap_with_the_coupling_eV": 2.32, "valence_top_at": "Γ", "conduction_bottom_at": "near k = (0.17, 1, 0.21)", "valence_spin_splitting_meV": 0, "valence_spin_splitting_coefficient_α_eV_Å": 0, "conduction_spin_splitting_meV": 0, "conduction_spin_splitting_coefficient_α_eV_Å": 0}, "ground_state": {"method": "r²SCAN+rVV10", "program": "dft", "energy_above_hull_meV_per_atom": 34, "magnetic_order": "none"}, "notes_on_the_results": {"notes": ["Without the coupling, the valence edge at Γ has three levels within 130 meV. With it, the second pair of levels there lies 125 meV lower than the first, and the third 130 meV lower. The closest fit to one threefold level has a split-off energy of 4.6 meV. That doesn't count as a value, since unrelated levels can fit so small an energy by chance.", "Without the coupling, the conduction edge isn't a threefold level that lies clear of the other bands, so it gets no split-off energy."]}, "run_times": {"this_property": ["r²SCAN single point, 2 runs (12 atoms): 12 s (32 k-points) and 28 s (135 k-points) on 4 vCPUs (Intel Xeon).", "r²SCAN single point with band energies (12 atoms, 32 k-points, bands at 80 k-points): 6 s on 16 vCPUs (AMD EPYC).", "r²SCAN single point with band energies, 2 runs (12 atoms, 32 k-points): 8 s (bands at 20 k-points) and 15 s (bands at 15 k-points) on 4 vCPUs.", "r²SCAN+SOC single point with band energies (12 atoms, 32 k-points, with a search for the band edges over many further k-points): 10 s on 16 vCPUs (AMD EPYC).", "Together these used 8.5 vCPU-minutes."]}}